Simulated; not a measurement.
{"step": "Al(C2H5)Cl2* → Al(C2H5)Cl* + Cl*", "face": "γ-TiAl(110)", "about": "Part of a network of reactions for the thermal atomic layer deposition of TiAl on itself. The slab was cut from the crystal at rev-vdW-DF2's lattice (a = 2.808, c = 4.064 Å), and is 8.4 Å thick, with its lowest 57% of atoms held and Al outermost. Its indices are those of the usual four-atom cell, whose a is √2 times that one. In rev-vdW-DF2 it had the lowest surface energy, by only 1 to 3%, of 8 endings of 5 low-index faces that aren't polar, each in its smallest cell, at chemical potentials midway between those of the film's equilibria with its two neighbouring solids. In rev-vdW-DF2's tests of this slab with Cl, CO and an adatom, a finer k-mesh than the energies' moved an energy of adsorption by up to 0.02 eV (1.3%), a wider cell (where the site was the same) by 0.02 eV (1.4%), and more held layers by 0.09 eV (6.0%), where the percentages are of those energies' mean size. The film is taken to be this form of the crystal, though it may grow in another, or be amorphous. The clean slab has no moment in rev-vdW-DF2, but r²SCAN+rVV10 has a magnetic state that is 5 meV an atom lower, which isn't used.", "method": "Plane-wave PAW DFT in our DFT code. rev-vdW-DF2 made the structures and vibrations, from starts that learned potentials proposed, and r²SCAN+rVV10, optB88-vdW and RPBE are single points on those structures. optB88-vdW is close kin to rev-vdW-DF2, so their agreement shows little, and RPBE has no dispersion, so it binds large fragments too weakly. A star marks what is adsorbed. Each fragment is alone in its cell on a clean face, where a film that grows is crowded and rough. Energies are electronic, with no zero-point energy unless they say so. The slab is Al48Ti36, with its lowest 48 atoms held, in a cell of 1.37 nm² by 27.5 Å, with a dipole correction. Its k-mesh is 2×2 shifted for structures and 3×3 for energies, which are extrapolated from a Gaussian smearing of 0.2 eV. Each energy had a search for lower electronic states. rev-vdW-DF2's also tested for a magnet, and the other methods have spin only where it found one. Wavenumbers are with the slab held still, so by the reduced mass the stretch of a bond to one of its atoms is too low, by up to about half where that atom is much the lighter. Reactants and products are each at their lowest found, and apart, from runs that aren't among those timed here. Free molecules and solids were relaxed in rev-vdW-DF2 too, in cells and meshes of their own, and each method has one cutoff for them and the slab. Atoms count as bonded within 1.22 times the sum of their covalent radii plus 0.1 Å, and hollows of different stacking aren't told apart.", "search": "The learned potential PET-MAD began 18 scans and 40 guesses with the bonds half made, and refined the lowest, which it also tried at 24 other places. Another learned potential climbed from 32 copies of the lowest tops. DFT tried 4 of the lowest paths, and a lower one may exist. Moves between sites and conformers are taken to be faster than the step. One calculator jumped between all these structures, which is the likely cause of any warning on its trajectory's energy.", "known_errors": ["Against 15 barriers of small molecules on Ru, Rh, Ir and NiAl, derived from measurements (three are those of functionals that match molecular beams, one of them RPBE), the mean absolute error was 0.41 eV (46% of the mean size) in rev-vdW-DF2, 0.50 (55%) in r²SCAN+rVV10, 0.35 (39%) in optB88-vdW and 0.16 (18%) in RPBE. On average rev-vdW-DF2 put the 7 from the gas 0.56 eV (77%) too low, the 5 splittings on the surface 0.29 eV (31%) too low and the 3 recombinations 0.28 eV (22%) too high. In rev-vdW-DF2, 29 differences between them of over 0.2 eV (0.87 on average) were 58% off, and 86% had the right sign. So rev-vdW-DF2 missed our pass mark (0.2 eV and 25%, with differences under 50% off and 85% right in sign). RPBE met it. Trends between faces are barely tested. No measured case had a halogen, a precursor or a large ligand, or was on Mo or a silicide.", "In all 26 whole reactions that were checked against tabulated enthalpies (of metal halides, carbonyls and RuO₄), all four methods put the way from the gaseous precursor to the film too far uphill, by a mean 1.6 to 1.9 eV a molecule (47% to 57% of the mean size). Their spread doesn't show this error, and how it's shared among the steps is unknown.", "A random 162 steps were searched again on PET-MAD alone, about three times as hard and from another seed. In rev-vdW-DF2 its top was over 0.1 eV lower (about 14% of a typical barrier) in 24, and that much higher in 11. Only 10 of the lower ones were converged saddles that lead to the products, and those were at most 0.5 eV lower.", "As a test of the program alone, VASP made r²SCAN+rVV10 single points on the same structures for 1099 steps of smaller fragments without spin. Its barriers differed from our DFT code's by a mean 0.004 eV (0.6% of their mean size), and by at most 0.03."], "outcome": "The top is a saddle that was converged on DFT's forces, with a negative curvature along its mode. DFT relaxations from its two sides gave the structures before and after it. Those could stop at 0.05 eV/Å, so either may be a shelf and no true minimum.", "top_above_the_reactants_eV": {"rev-vdW-DF2": 0.2, "r²SCAN+rVV10": 0.26, "optB88-vdW": 0.21, "RPBE": 0.25, "range": "0.06 eV, 26% of their mean size (0.06 eV without RPBE)"}, "top_above_the_free_molecule_eV": {"rev-vdW-DF2": -1.6, "r²SCAN+rVV10": -1.68, "optB88-vdW": -1.6, "RPBE": -0.71, "range": "0.97 eV, 69% of their mean size (0.08 eV without RPBE)", "signs": "agree"}, "reaction_energy_eV": {"rev-vdW-DF2": 0.18, "r²SCAN+rVV10": 0.23, "optB88-vdW": 0.2, "RPBE": 0.17, "range": "0.06 eV, 31% of their mean size (0.05 eV without RPBE)", "signs": "agree"}, "rates": {"about": "By transition-state theory, at kT/h over the highest in free energy of the top and the two sides, with no tunnelling, diffusion or count of equivalent paths. Where two fragments meet, a constant is per site, and is to be multiplied by both coverages. The adsorbate's atoms vibrate harmonically on a rigid slab, with imaginary modes and those under 50 cm⁻¹ raised to that, which understates the entropy of what is loosely bound.", "°C": [200, 300, 400], "forward": {"rev-vdW-DF2_zero_point_change_to_the_top_eV": -0.01, "rev-vdW-DF2_prefactor_over_the_top_at_300_°C_per_s": "3.8e+12", "log10_rate_constant_per_s": {"rev-vdW-DF2": [10.5, 10.9, 11.1], "r²SCAN+rVV10": [9.9, 10.4, 10.7], "optB88-vdW": [10.5, 10.8, 11.1], "RPBE": [10.0, 10.5, 10.8], "range": [0.6, 0.5, 0.4], "range_without_RPBE": [0.6, 0.5, 0.4]}}, "backward": {"rev-vdW-DF2_zero_point_change_to_the_top_eV": 0.0, "rev-vdW-DF2_prefactor_over_the_top_at_300_°C_per_s": "1.8e+12", "log10_rate_constant_per_s": {"rev-vdW-DF2": [12.1, 12.1, 12.1], "r²SCAN+rVV10": [12.0, 12.0, 12.1], "optB88-vdW": [12.2, 12.2, 12.2], "RPBE": [11.4, 11.6, 11.7], "range": [0.8, 0.6, 0.5], "range_without_RPBE": [0.2, 0.2, 0.1]}}, "from_the_gas": {"about": "Of an ideal gas that is trapped at every collision, and then either leaves or takes this step, on 15 sites a nm².", "collisions_per_site_and_s_at_10_Pa": [7200.0, 6500.0, 6000.0], "log10_chance_per_collision": {"rev-vdW-DF2": [0.0, 0.0, 0.0], "r²SCAN+rVV10": [0.0, 0.0, 0.0], "optB88-vdW": [0.0, 0.0, 0.0], "RPBE": [0.0, 0.0, -0.2], "range": [0.0, 0.0, 0.2], "range_without_RPBE": [0.0, 0.0, 0.0]}}}, "in_rev-vdW-DF2": {"apart": {"Al(C2H5)Cl2*": "Al to 4 Al and 1 Ti; Cl to 1 Al (×2)", "Al(C2H5)Cl*": "Al to 4 Al and 1 Ti; Cl to 1 Al", "Cl*": "Cl to 2 Al"}, "along_the_path": {"before": {"eV_against_the_top_on_the_structures_mesh": -0.19, "parting_Al1–Cl9_Å": 2.43, "bonded": "Al to 4 Al and 1 Ti; Cl to 1 Al (×2)"}, "top": {"eV_against_the_top_on_the_structures_mesh": 0.0, "parting_Al1–Cl9_Å": 3.21, "bonded": "Al to 4 Al and 1 Ti; Cl to 2 Al; Cl to 1 Al"}, "after": {"eV_against_the_top_on_the_structures_mesh": -0.05, "parting_Al1–Cl9_Å": 3.6, "bonded": "Al to 4 Al and 1 Ti; Cl to 2 Al; Cl to 1 Al"}}, "at_the_top": {"bonds_to_the_slab_Å": {"Al1–Ti(s)": [2.67], "Al1–Al(s)": [2.85, 2.9, 2.9, 2.96], "Cl9–Al(s)": [2.29, 2.84], "Cl10–Al(s)": [2.35]}, "own_bonds_Å": {"Al1–C2": 1.99, "C2–C5": 1.53, "Al1–Cl10": 2.41}, "bader_charge_e": -1.34, "bader_charges_e": {"Al1": 1.07, "C2": -0.65, "C5": 0.03, "Cl9": -0.83, "Cl10": -0.88}, "work_function_eV": {"clean": 4.29, "with_it": 4.62}, "d_band_centre_of_the_bonded_atoms_when_clean_eV": 1.13, "largest_move_of_a_slab_atom_Å": 0.18, "wavenumbers_cm-1": "63i 45 57 60 64 81 111 149 168 198 233 240 263 290 577 610 893 930 975 1159 1204 1359 1385 1441 1451 2897 2910 2951 2968 2976", "structure_Å": "Al1 0.00 0.00 1.43; C2 -0.68 0.92 3.06; H3 -1.73 1.21 2.92; H4 -0.67 0.17 3.87; C5 0.16 2.15 3.44; H6 -0.22 2.63 4.36; H7 1.21 1.88 3.62; H8 0.15 2.92 2.65; Cl9 -2.04 -2.37 2.16; Cl10 1.76 -1.29 2.46; Ti(s) -0.02 -0.02 -1.24; Al(s) 2.10 -1.44 0.14; Al(s) -2.17 -1.39 0.10; Al(s) 2.07 1.40 -0.03; Al(s) -2.16 1.39 -0.03; Al(s) -2.08 -4.23 0.02"}}, "notes": ["No barrier was sought between the gas and its adsorbed state."], "run_times": ["a search for a fragment's poses with the learned potential PET-MAD (94 atoms): 584 s on 16 vCPUs (AMD EPYC).", "a search for a step's saddles with the learned potential PET-MAD (94 atoms): 454 s on 16 vCPUs (AMD EPYC).", "rev-vdW-DF2 search for a saddle and its ends in our DFT code, with the learned potential PET-MAD choosing the steps, 2 runs (94 atoms): 264 to 644 s each on 16 vCPUs (AMD EPYC).", "rev-vdW-DF2 relaxation of a slab in our DFT code (84 atoms): 24 s on 16 vCPUs (AMD EPYC).", "rev-vdW-DF2 single point on a slab in our DFT code, with a search for lower electronic states, 3 runs (84 to 94 atoms): 22 to 315 s each on 16 vCPUs (AMD EPYC).", "r²SCAN+rVV10 single point on a slab in our DFT code, with a search for lower electronic states, 2 runs (84 to 94 atoms): 122 to 169 s each on 16 vCPUs (AMD EPYC).", "optB88-vdW single point on a slab in our DFT code, with a search for lower electronic states, 2 runs (84 to 94 atoms): 37 to 229 s each on 16 vCPUs (AMD EPYC, Intel Xeon).", "RPBE single point on a slab in our DFT code, with a search for lower electronic states, 2 runs (84 to 94 atoms): 27 to 62 s each on 16 vCPUs (AMD EPYC).", "searches for saddles and their ends with a learned potential, and not DFT (94 atoms): 19 s on one shared H100.", "rev-vdW-DF2 force constants of an adsorbate by finite differences in our DFT code, 2 runs (94 atoms): 515 to 707 s each on 16 vCPUs (AMD EPYC, Intel Xeon)."]}